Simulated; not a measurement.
{"material": "amorphous SiO₂/largely crystalline HfO₂ with an oxide layer of 75% Dy and 25% Lu", "family": "dipole layers between amorphous silica and largely crystalline hafnia", "design": {"dopant": "Dy", "codopant": "Lu", "share": 25}, "added_cations_1e14_per_cm2": {"Dy": 5.44, "Lu": 1.81}, "method": "Learned potentials made this structure. NEP89 quenched the two films, and PET-MAD relaxed them, and then, with every mass set to 25 u, melted the middle of the stack at 5000 K, held it at 3200 K for 4.5 ps, cooled it to 1400 K in 9 ps and then to 100 K, and relaxed it. r²SCAN in our DFT code at 500 eV (PAW, Γ point, dipole correction) then relaxed it for up to 12 steps, towards 0.12 eV/Å. Atoms tagged 0 stayed where the potentials put them, and those tagged 2 moved as one body. The undoped stacks' and crystalline oxides' values were calculated beforehand in our DFT code, with the same PAW files. A threshold shift is the vacuum step of a blank, which is the same stack with a layer of HfO₂, less this stack's. The learned potential is poor for open 4f shells, so it melted Y in place of Dy, and only the DFT relaxation tells the two apart. There Dy is trivalent, with its 4f electrons held in the core, so their levels are left out of the gap.", "check_against_measurements": "This method missed its check: for six elements, differences between mean shifts were 0.32 V off, where 0.25 was allowed and predicting no change gives 0.44. That supports a large change's direction, and not its size. The other quantities are unchecked. Measured with Dy alone, in other stacks: about −0.25 V from a 1 nm cap, of which an unknown share reached the interface (Van Elshocht et al., Journal of Vacuum Science and Technology B 27, 209, 2009). No measured shift was compared for Lu.", "limits": "There is no silicon channel, gate metal or fixed charge, and the layer was put at the interface by hand. The potentials have no explicit long-range electrostatics. PET-MAD's energies favour large dipoles more than r²SCAN's do, so it probably exaggerates differences between layers. The slab's free faces can set its gap. The melt's height is fixed by an assumed volume for each oxide, which the added thickness mostly repeats.", "note": "This is one small glass. Its step scatters from glass to glass by 0.6 to 1.2 V, depending on the layer, so only the mean of many is a prediction. A state's shares are as our DFT code divides it among the atoms, and another division would give other shares.", "caution": "Some of these results are doubtful; see the notes after them.", "zero_of_the_shifts": "The blank only adds HfO₂ to HfO₂, which should shift nothing, yet its vacuum step lies 0.26 ± 0.05 V from that of the stack with no layer, for an unknown cause. So the zero of these shifts is unsure by about that much, and those from the blank were mostly more negative than the measured ones.", "threshold_shift_of_all_cells_V": {"mean": -0.38, "standard_error": 0.07, "cells": 128, "mean_from_the_stack_with_no_layer": -0.116}, "r2SCAN": {"vacuum_step_hafnia_less_silica_eV": -0.271, "slab_gap_eV": 4.023, "highest_filled_state_shares": {"O": 0.96, "Si": 0.0, "Hf": 0.04, "Dy": 0.0, "Lu": 0.0}, "lowest_empty_state_shares": {"O": 0.58, "Si": 0.1, "Hf": 0.17, "Dy": 0.04, "Lu": 0.1}, "threshold_shift_V": -1.112, "largest_force_left_eV_per_angstrom": 0.085, "dopants": {"Dy": {"effective_coordination_number": 5.36, "oxygen_bond_angstrom": 2.288, "share_of_its_oxygens_on_Si": 0.46, "share_of_its_oxygens_on_Hf": 0.58}, "Lu": {"effective_coordination_number": 4.5, "oxygen_bond_angstrom": 2.162, "share_of_its_oxygens_on_Si": 0.89, "share_of_its_oxygens_on_Hf": 0.22}}, "Si_O_Si_bridges": 39, "oxygens_on_one_Si": 18, "O_O_bonds": 0}, "structure_from_the_learned_potentials": {"cell_angstrom": [10.5, 10.5, 29.0], "elements": "O O O O O O O O Si O Si O O O Si O Si O O Si O Si O O Si Si Si O O O Si O O O Si O Si O O O Si O O O O O O O O Si Si Si Si O Si O O O O Si O O Si O Si O Si O O O Si Si Hf O O Hf Hf O O O O Hf O O O O O Hf O Hf O O O O Hf O O Hf O Hf O Hf O O O O O O Hf O O O O Hf Hf Hf O Hf O O Hf O O O Hf O Hf O O O Hf Hf O O Hf O Hf O O O Hf O Hf O O Dy O O Dy O O O Dy Dy O Dy O O O O Lu O Lu Dy", "tags": "00101010110110110010100000011110010101010110100010100010111100111010101121212222121221211112112121121212221122221211212211212212212211211112121111111111111111111111", "positions_angstrom": [[5.346, 7.885, 5.39], [6.791, 5.822, 5.791], [8.304, 10.466, 10.227], [0.037, 2.566, 6.606], [6.08, 4.671, 12.146], [3.437, 4.273, 8.025], [6.488, 1.557, 15.419], [1.665, 0.792, 5.638], [3.209, 9.082, 10.771], [6.561, 8.725, 9.461], [1.586, 2.216, 6.4], [7.417, 5.031, 9.96], [8.59, 5.277, 12.481], [2.336, 8.826, 7.136], [7.047, 10.325, 9.226], [1.68, 3.775, 9.591], [7.77, 0.373, 6.239], [4.191, 5.452, 5.766], [4.827, 1.27, 12.158], [1.474, 7.513, 7.613], [1.594, 8.856, 11.014], [8.383, 5.905, 6.06], [7.542, 0.557, 7.834], [5.347, 9.317, 7.586], [9.937, 8.491, 5.85], [5.214, 8.133, 8.701], [2.143, 9.734, 5.775], [8.984, 6.906, 14.886], [5.899, 8.644, 15.153], [3.892, 8.106, 9.632], [8.508, 0.271, 11.789], [5.153, 6.782, 7.786], [8.458, 3.424, 7.925], [9.821, 9.873, 12.195], [2.932, 2.97, 8.84], [1.022, 8.356, 13.504], [5.375, 6.476, 6.189], [9.242, 4.229, 14.597], [8.534, 5.994, 7.685], [1.17, 5.387, 11.534], [9.028, 3.075, 6.427], [3.411, 0.084, 10.268], [9.912, 4.9, 9.648], [8.937, 9.77, 5.94], [6.832, 5.585, 14.493], [9.098, 7.178, 5.313], [3.725, 9.862, 5.334], [1.899, 6.135, 6.833], [5.891, 0.774, 9.793], [8.52, 4.809, 8.796], [7.232, 5.592, 11.479], [2.922, 4.879, 6.594], [5.168, 9.394, 5.958], [10.449, 7.977, 7.304], [8.437, 5.583, 14.177], [0.84, 8.941, 5.071], [6.958, 7.129, 11.717], [8.782, 1.845, 12.134], [7.39, 10.232, 12.852], [1.328, 1.093, 14.225], [6.382, 10.398, 5.525], [2.355, 1.893, 7.786], [0.994, 5.254, 9.914], [4.013, 2.519, 9.901], [4.572, 1.177, 10.61], [8.192, 1.866, 5.731], [0.858, 9.472, 12.358], [2.261, 3.598, 5.802], [1.398, 6.69, 9.123], [8.988, 4.465, 5.576], [5.882, 1.588, 16.938], [5.471, 5.12, 13.617], [3.934, 2.388, 23.504], [0.944, 1.652, 17.867], [2.644, 4.141, 23.874], [2.508, 5.568, 16.396], [1.268, 4.14, 22.404], [0.146, 9.39, 22.107], [7.926, 5.883, 21.913], [7.92, 9.385, 21.913], [9.879, 3.872, 18.678], [3.93, 9.388, 23.504], [1.98, 3.611, 16.619], [5.399, 5.889, 22.106], [5.084, 7.638, 23.925], [1.527, 7.482, 20.217], [2.672, 9.388, 21.921], [7.588, 2.211, 19.768], [1.645, 5.946, 14.643], [2.642, 1.472, 16.654], [2.759, 7.836, 16.219], [7.89, 7.636, 23.865], [5.633, 8.108, 17.695], [3.968, 8.452, 19.669], [1.267, 7.641, 22.406], [6.534, 7.59, 20.281], [2.639, 0.638, 23.876], [5.569, 4.521, 17.685], [1.29, 4.162, 20.28], [3.936, 5.888, 23.502], [9.09, 9.417, 15.95], [6.519, 4.139, 22.399], [4.959, 5.301, 19.34], [10.331, 7.64, 23.929], [5.086, 4.138, 23.926], [2.642, 7.641, 23.877], [4.492, 5.457, 16.437], [9.083, 1.544, 16.626], [9.179, 9.388, 23.497], [2.676, 5.892, 21.92], [0.148, 2.39, 22.108], [5.395, 9.39, 22.109], [7.062, 4.085, 20.242], [9.18, 2.389, 23.497], [6.153, 9.306, 19.228], [0.526, 2.376, 19.658], [5.082, 0.639, 23.928], [4.299, 9.083, 16.487], [7.889, 0.641, 23.862], [10.329, 0.639, 23.926], [0.496, 5.72, 19.066], [9.33, 6.652, 19.466], [7.892, 4.141, 23.874], [2.528, 5.93, 18.484], [6.512, 0.64, 22.396], [7.922, 2.397, 21.914], [9.574, 10.413, 17.748], [0.151, 5.891, 22.113], [10.333, 4.137, 23.928], [4.571, 6.444, 13.416], [1.265, 0.64, 22.404], [9.18, 5.887, 23.5], [1.609, 0.348, 12.807], [4.498, 2.502, 16.996], [6.514, 7.64, 22.396], [4.006, 0.29, 15.496], [7.564, 5.99, 19.722], [6.454, 0.674, 20.213], [0.414, 5.932, 17.052], [2.674, 2.386, 21.922], [3.544, 6.542, 20.034], [5.396, 2.39, 22.108], [2.087, 9.402, 19.433], [1.384, 0.594, 20.276], [4.741, 3.876, 14.231], [0.554, 8.024, 15.683], [1.212, 0.154, 15.543], [7.988, 9.296, 18.382], [2.423, 6.712, 12.864], [2.539, 2.101, 14.554], [7.203, 5.699, 17.703], [9.286, 1.262, 19.47], [5.874, 8.45, 12.982], [8.469, 0.732, 14.748], [10.468, 1.996, 14.143], [7.445, 7.798, 16.46], [5.745, 0.142, 17.601], [0.578, 9.136, 18.056], [3.849, 8.656, 12.174], [3.078, 10.309, 17.884], [4.663, 1.846, 14.103], [6.753, 2.631, 17.914], [9.953, 3.501, 12.65], [10.274, 3.475, 16.539]]}, "structure_after_r2SCAN": {"cell_angstrom": [10.5, 10.5, 29.0], "elements": "O O O O O O O O Si O Si O O O Si O Si O O Si O Si O O Si Si Si O O O Si O O O Si O Si O O O Si O O O O O O O O Si Si Si Si O Si O O O O Si O O Si O Si O Si O O O Si Si Hf O O Hf Hf O O O O Hf O O O O O Hf O Hf O O O O Hf O O Hf O Hf O Hf O O O O O O Hf O O O O Hf Hf Hf O Hf O O Hf O O O Hf O Hf O O O Hf Hf O O Hf O Hf O O O Hf O Hf O O Dy O O Dy O O O Dy Dy O Dy O O O O Lu O Lu Dy", "tags": "00101010110110110010100000011110010101010110100010100010111100111010101121212222121221211112112121121212221122221211212211212212212211211112121111111111111111111111", "positions_angstrom": [[5.346, 7.885, 5.39], [6.791, 5.822, 5.791], [8.304, 10.495, 10.218], [0.037, 2.566, 6.606], [6.18, 4.657, 12.136], [3.437, 4.273, 8.025], [6.751, 1.498, 15.337], [1.665, 0.792, 5.638], [3.223, 9.056, 10.735], [6.532, 8.753, 9.491], [1.586, 2.216, 6.4], [7.427, 5.029, 9.949], [8.69, 5.255, 12.444], [2.336, 8.826, 7.136], [7.042, 10.343, 9.224], [1.658, 3.76, 9.561], [7.77, 0.373, 6.239], [4.191, 5.452, 5.766], [4.905, 1.158, 12.091], [1.474, 7.513, 7.613], [1.613, 8.824, 10.95], [8.383, 5.905, 6.06], [7.542, 0.557, 7.834], [5.347, 9.317, 7.586], [9.937, 8.491, 5.85], [5.214, 8.133, 8.701], [2.143, 9.734, 5.775], [9.16, 6.839, 14.833], [6.082, 8.552, 15.058], [3.879, 8.064, 9.597], [8.568, 0.247, 11.779], [5.153, 6.782, 7.786], [8.458, 3.424, 7.925], [9.861, 9.806, 12.164], [2.932, 2.97, 8.84], [1.126, 8.3, 13.449], [5.375, 6.476, 6.189], [9.379, 4.18, 14.547], [8.534, 5.994, 7.685], [1.189, 5.332, 11.522], [9.028, 3.075, 6.427], [3.438, 0.045, 10.197], [9.917, 4.903, 9.629], [8.937, 9.77, 5.94], [6.968, 5.533, 14.469], [9.098, 7.178, 5.313], [3.725, 9.862, 5.334], [1.899, 6.135, 6.833], [5.878, 0.829, 9.686], [8.52, 4.809, 8.796], [7.319, 5.589, 11.476], [2.922, 4.879, 6.594], [5.168, 9.394, 5.958], [10.449, 7.977, 7.304], [8.568, 5.531, 14.14], [0.84, 8.941, 5.071], [7.057, 7.128, 11.7], [8.93, 1.796, 12.161], [7.453, 10.238, 12.844], [1.534, 1.082, 14.122], [6.382, 10.398, 5.525], [2.355, 1.893, 7.786], [0.994, 5.244, 9.9], [3.974, 2.521, 9.938], [4.576, 1.151, 10.557], [8.192, 1.866, 5.731], [0.908, 9.418, 12.316], [2.261, 3.598, 5.802], [1.396, 6.682, 9.118], [8.988, 4.465, 5.576], [6.132, 1.522, 16.851], [5.583, 5.103, 13.61], [4.267, 2.307, 23.368], [1.191, 1.601, 17.746], [2.978, 4.06, 23.738], [2.751, 5.484, 16.291], [1.602, 4.059, 22.268], [0.479, 9.309, 21.972], [8.259, 5.802, 21.778], [8.254, 9.304, 21.777], [10.119, 3.792, 18.596], [4.264, 9.307, 23.369], [2.214, 3.534, 16.48], [5.732, 5.808, 21.97], [5.418, 7.557, 23.789], [1.816, 7.386, 20.084], [3.005, 9.307, 21.786], [7.884, 2.151, 19.64], [1.805, 5.895, 14.566], [2.876, 1.406, 16.538], [2.964, 7.752, 16.138], [8.223, 7.556, 23.73], [5.854, 8.051, 17.602], [4.228, 8.38, 19.537], [1.601, 7.56, 22.27], [6.825, 7.511, 20.142], [2.973, 0.557, 23.74], [5.856, 4.471, 17.557], [1.584, 4.07, 20.153], [4.269, 5.807, 23.366], [9.322, 9.375, 15.842], [6.853, 4.059, 22.263], [5.242, 5.21, 19.219], [10.664, 7.56, 23.793], [5.42, 4.058, 23.791], [2.975, 7.56, 23.742], [4.735, 5.397, 16.351], [9.31, 1.487, 16.562], [9.512, 9.307, 23.361], [3.009, 5.811, 21.785], [0.482, 2.309, 21.972], [5.728, 9.309, 21.973], [7.359, 4.019, 20.118], [9.514, 2.308, 23.362], [6.394, 9.242, 19.139], [0.802, 2.286, 19.547], [5.415, 0.558, 23.793], [4.514, 9.001, 16.4], [8.222, 0.56, 23.726], [10.662, 0.558, 23.79], [0.772, 5.636, 18.974], [9.626, 6.601, 19.362], [8.225, 4.06, 23.739], [2.801, 5.816, 18.371], [6.845, 0.559, 22.261], [8.256, 2.316, 21.778], [9.812, 10.33, 17.648], [0.485, 5.81, 21.977], [10.667, 4.056, 23.792], [4.68, 6.424, 13.384], [1.599, 0.559, 22.268], [9.514, 5.806, 23.364], [1.666, 0.308, 12.701], [4.741, 2.415, 16.858], [6.848, 7.559, 22.26], [4.222, 0.188, 15.367], [7.869, 5.916, 19.596], [6.76, 0.61, 20.086], [0.666, 5.856, 16.964], [3.007, 2.305, 21.786], [3.841, 6.46, 19.895], [5.73, 2.309, 21.972], [2.345, 9.317, 19.305], [1.684, 0.515, 20.143], [4.869, 3.83, 14.185], [0.744, 7.895, 15.641], [1.412, 0.147, 15.438], [8.223, 9.214, 18.254], [2.531, 6.664, 12.791], [2.792, 2.03, 14.404], [7.474, 5.669, 17.579], [9.569, 1.166, 19.368], [5.938, 8.472, 12.916], [8.73, 0.704, 14.672], [10.705, 2.042, 14.106], [7.656, 7.778, 16.368], [5.979, 0.075, 17.505], [0.826, 9.056, 17.934], [3.88, 8.626, 12.128], [3.311, 10.241, 17.768], [4.92, 1.776, 14.041], [7.001, 2.569, 17.814], [10.117, 3.503, 12.599], [10.508, 3.402, 16.445]]}, "notes_on_the_results": {"known_limit": "Where our DFT code holds a lanthanide's 4f shell in the core, it uses pslibrary's PAW files with an added f projector. That projector was set by agreement with VASP, so a repeat in VASP isn't wholly independent. "}, "run_times": ["melt and quench of 2 cells with the learned potential PET-MAD, 64 runs (164 atoms): 1,991 to 6,834 s each on 4 vCPUs (AMD EPYC, Intel Xeon).", "r²SCAN relaxation in our DFT code, 128 runs (164 atoms): 151 to 884 s each on 16 vCPUs (AMD EPYC, Intel Xeon).", "HSE06 single point in our DFT code, 4 runs (164 atoms): 485 to 964 s each on 16 vCPUs (AMD EPYC, Intel Xeon)."]}